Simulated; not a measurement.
{"formula": "Ti2Pt9Au", "space_group": "P4/mmm", "property": "relaxed structure and formation energy", "method": {"name": "r²SCAN", "program": "our DFT code", "known_error": "On alloys and other crystals with few anions or none in our tests, it missed measured formation enthalpies by 0.05 eV per atom and volumes by 1.5% on average. Its competing phases and elements may have used any of our builds. Put on one zero, their energies agreed within 0.13 meV per atom in nine of ten, but about one magnetic run in fifty ended in another state."}, "notes": ["A learned potential took the relaxation's first steps, and DFT finished it. No distortion of lower symmetry was looked for, except any that an order of spins or orbitals brings, so the crystal may be unstable against one.", "The values with spin–orbit coupling rest on a further run, with no atom moved. All the others leave it out. In our tests on six compounds, our DFT code and VASP differed by 0.01 eV per atom on average in the coupling's effect on the formation energy.", "The hull is built from a list of measured and predicted phases of these elements, in the same method. Most of those were relaxed by a learned potential and then loosely by DFT, which in a few left the potential's cell as it was.", "In our tests the cohesive energies of 22 transition metals missed by 0.4 eV per atom on average, and a compound carries its elements' errors in proportion.", "The states at the Fermi level are averaged over about 0.1 eV.", "A label such as Pt1 counts that element's sites, in the structure's order.", "The formation energy is relative to ω-Ti (lower in r²SCAN than its usual form), fcc Pt and fcc Au.", "Our list of phases has no other structure of this formula, so none was compared."], "values": {"formation_energy_eV_per_atom": -0.649, "energy_above_hull_meV_per_atom": 1, "cohesive_energy_eV_per_atom": 5.98, "band_gap_eV": 0.0, "states_at_fermi_level_per_eV_per_atom": 0.7, "unenhanced_sommerfeld_coefficient_mJ_per_K2_per_mol_of_atoms": 1.66, "density_g_per_cm3": 18.52, "volume_Å3_per_atom": 15.31, "magnetic_order": "none", "formation_energy_with_spin_orbit_eV_per_atom": -0.63, "band_gap_with_spin_orbit_eV": 0.0, "states_at_fermi_level_with_spin_orbit_per_eV_per_atom": 0.68, "dimensions_of_bonding": 3, "is_polar": false, "nearest_neighbours_Å": {"Ti–Pt": 2.67, "Pt–Pt": 2.74, "Pt–Au": 2.78}, "neighbours": {"Ti": "12 Pt (4 at 2.67, 4 at 2.78 and 4 at 2.83 Å) [cuboctahedron]", "Pt1": "4 Au at 2.78 Å and 8 Pt at 2.89 Å [cuboctahedron]", "Pt2": "8 Pt (4 at 2.75 and 4 at 2.78 Å) and 4 Ti at 2.83 Å [cuboctahedron]", "Pt3": "8 Pt (4 at 2.74 and 4 at 2.75 Å) and 4 Ti at 2.78 Å [cuboctahedron]", "Pt4": "2 Ti at 2.67 Å, 8 Pt (2 at 2.74, 4 at 2.78 and 2 at 2.89 Å) and 2 Au at 2.89 Å [cuboctahedron]", "Au": "12 Pt (4 at 2.78 and 8 at 2.89 Å) [cuboctahedron]"}, "shortest_distances_of_other_pairs_Å": {"Ti–Au": 3.92, "Ti–Ti": 3.93, "Au–Au": 3.93}, "lowest_mixture_of_other_formulas": [{"formula": "TiPt5", "space_group": "Cmmm", "share_of_atoms": 0.75, "formation_energy_eV_per_atom": -0.663, "structure_is_from": "Alexandria"}, {"formula": "TiPt3", "space_group": "P6_3/mmc", "share_of_atoms": 0.167, "formation_energy_eV_per_atom": -0.919, "structure_is_from": "the Materials Project"}, {"formula": "Au", "share_of_atoms": 0.083}], "energy_above_that_mixture_meV_per_atom": 1}, "structure": {"cell": {"a": 3.928, "c": 11.909}, "sites": [["Ti", "2g", 0, 0, 0.3292], ["Pt", "1c", 0.5, 0.5, 0], ["Pt", "2e", 0, 0.5, 0.5], ["Pt", "2h", 0.5, 0.5, 0.3384], ["Pt", "4i", 0, 0.5, 0.1776], ["Au", "1a", 0, 0, 0]], "relaxed_in": "r²SCAN", "before_relaxation": {"source": "a calculated one from the Alexandria database", "space_group": "P4/mmm", "cell": {"a": 3.967, "c": 11.946}, "sites": [["Ti", "2g", 0, 0, 0.3289], ["Pt", "1c", 0.5, 0.5, 0], ["Pt", "2e", 0, 0.5, 0.5], ["Pt", "2h", 0.5, 0.5, 0.3382], ["Pt", "4i", 0, 0.5, 0.1776], ["Au", "1a", 0, 0, 0]]}}, "notes_on_the_results": {"notes": ["No lower state came from starting with parallel or opposed spins."]}, "run_times": {"relaxation_and_ground_state": ["The learned potential PET-MAD, first guess at the structure, which DFT may not use (12 atoms): 17 s on 4 vCPUs (AMD EPYC).", "Our DFT code, r²SCAN single point, 20 runs (12 atoms): from 16 s (243 k-points, light settings) to 44 s (243 k-points, spin-polarised, light settings) on 4 vCPUs (Intel Xeon), summing to 9.0 min.", "Our DFT code, r²SCAN single point, 3 runs (12 atoms, 243 k-points, spin-polarised, light settings): 11 to 45 s each on 16 vCPUs, summing to 95 s.", "Our DFT code, r²SCAN relaxation, 2 runs (12 atoms): 9 s (196 k-points, 5 steps) and 10 s (486 k-points, 4 steps) on 16 vCPUs (AMD EPYC).", "Our DFT code, r²SCAN single point with band energies (12 atoms, 256 k-points, bands at 126 k-points): 19 s on 16 vCPUs (Intel Xeon).", "Our DFT code, r²SCAN single point with density of states (12 atoms, 128 k-points, 1,024-point k-mesh for the density of states): 9 s on 16 vCPUs (AMD EPYC).", "Our DFT code, r²SCAN+SOC single point with density of states (12 atoms, 128 k-points, 1,024-point k-mesh for the density of states): 30 s on 16 vCPUs (AMD EPYC).", "Together these used 83 vCPU-minutes."]}}